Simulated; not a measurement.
{"property": "core-level binding energies and their shifts (XPS)", "surface": "hydroxylated anatase TiO₂(001), with 4.7 terminal OH per nm²", "species": "What this step leaves on the surface.", "step": "First ligand exchange, on hydroxylated anatase TiO₂(001), with 4.7 terminal OH per nm²: Ti(NMe₂)₄ binds at O–H and loses NMe₂ as HNMe₂", "equation": "O–H* + Ti(NMe₂)₄ → O–Ti(NMe₂)₃* + HNMe₂", "notation": "A star marks what is bound to the surface. NMe₂ is dimethylamido.", "molecules": ["Ti(NMe₂)₄, tetrakis(dimethylamido)titanium (TDMAT)", "HNMe₂, dimethylamine"], "structure_from": "r²SCAN+rVV10 in our DFT code relaxed it, after a search with a learned potential. In that functional the step's energy is -1.63 eV, where a negative one is downhill. That doesn't show that the step occurs, and the product may have lower forms.", "series": ["Core levels after a step on several surfaces: Ti(NMe₂)₄ binds at X–H and loses NMe₂ as HNMe₂, changing the surface", "Core levels after a step on hydroxylated anatase TiO₂(001), with 4.7 terminal OH per nm²: M(NMe₂)₄ binds at O–H and loses NMe₂ as HNMe₂, changing the central atom M", "Core levels after a step on hydroxylated anatase TiO₂(001), with 4.7 terminal OH per nm²: TiL₄ binds at O–H and loses L as HL, changing the ligand L", "Core levels after a step on hydroxylated anatase TiO₂(001), with 4.7 terminal OH per nm²: a precursor of Ti binds at O–H and loses NMe₂ as HNMe₂, changing the rest of the precursor", "Core levels after a step on hydroxylated anatase TiO₂(001), with 4.7 terminal OH per nm²: Ti(NMe₂)₄ loses one NMe₂ after another, the first as it arrives from the gas, changing the number of ligands already lost"], "slab": "The slab was cut from the bulk crystal, with 4 trilayers, of which the lowest 2 are held. Split water has opened every third row of its Ti–O–Ti bridges, at places that were sought with the learned potential PET-MAD and ranked in r²SCAN+rVV10. Its back has the same ending, which is held too. Here its cell has 78 O, 37 Ti, 29 H, 6 C and 3 N in all, on 1.28 nm², which makes 0.78 of the added species per nm². The spacing of the opened rows is this cell's, and the slab leaves out the real clean face's reconstruction. One OH in six gives no hydrogen bond.", "definition": "A binding energy is the energy that takes one electron out of that atom's core shell, with the other electrons relaxed and the nuclei held, as in the main line of an X-ray photoelectron spectrum (XPS). It counts from the clean face's vacuum level, with the substrate's own lines held where they are on the clean face, as spectra are aligned in practice. A measured spectrum counts from the sample's Fermi level, and so lies several eV lower, so it's the distances between the lines here, the substrate's included, that compare with one. A shift is this line less the other, so that a positive one is a higher binding energy. Its initial-state part is the change in the depth of the shell's Kohn–Sham level without a hole, and its final-state part is the rest, which is negative where the hole is better screened. Satellites, multiplets and vibrations are left out.", "method": "Plane-wave PAW DFT in VASP 6.6.1, in r²SCAN, HSE06 and PBEsol, all on that one structure, with a cutoff of 450 eV, real-space projectors, Gaussian smearing of 0.05 eV, a shifted 2×2 mesh, and the Coulomb kernel cut off across the vacuum. The PAW files are O, Ti_sv, H, C and N_GW. Each energy is the difference of two self-consistent total energies, with and without the hole (ΔSCF). The hole is spherical and has no spin, and the rest of the core is frozen. The runs have no spin. The electron leaves the slab. Our own classical correction turns the thin slab, with a hole in every cell, into a thick solid with one hole. It treats the hole as a charge in a layered dielectric (after Komsa and Pasquarello, Phys. Rev. Lett. 110, 095505, 2013), whose permittivity is the slab's own answer to a field in r²SCAN. With a hole the bands' fillings are held, with few or no empty bands, so VASP's warnings of too few bands and of their order are expected. The energy is minimised until a step gains under 3 meV, or for at most 16 steps (twice, if those still gain over 30), in PBEsol from the ground state's orbitals, and then in each other functional from the last one's. That aims at the state which grows out of the ground state, though where the hole pulls an empty level down, electrons can drift into it. HSE06 took one point of that mesh, plus r²SCAN's change from there to the whole mesh. Charges are Bader's, from critic2, and count the hole's own. They're only a rough guide to a shift, since a hole makes its atom's basin swell, and the border between two atoms of one element moves easily. So a species' gain of Bader electrons overstates what the hole draws from the slab, most of all where its atom is bonded to the surface. A bond here is a distance within about 0.4 Å of the sum of two covalent radii.", "scale": "The calculation gives only differences, so each functional is made to match one measured line of each element, which no shift depends on: Ti 2p3/2 at 453.8 eV from the Fermi level in titanium (as given by the X-Ray Data Booklet), with HSE06 made to match r²SCAN on TiCl4 gas instead; N 1s at 405.52 eV in NH3 gas (as given by Jana and Herbert, 2023); C 1s at 290.84 eV in CH4 gas (as given by Wang and Chong, 2025); O 1s at 539.9 eV in H2O gas (as given by Ozaki et al., 2016). ", "known_errors": "Our lab check was on OH, water and small molecules on oxides, half of them on TiO₂. r²SCAN missed 14 measured shifts between two lines of one element in one sample by 0.30 eV on average, or 11% of their mean size (HSE06 by 0.31 eV and PBEsol by 0.29 eV), and by 1.1 at most, and had the right sign in 14 of the 14 of 0.2 eV or more. It missed 4 distances between lines of unlike elements by 0.34 eV on average, or 0.16% (HSE06 by 0.26 eV and PBEsol by 0.53 eV), and by 0.5 at most. That met our own marks. It had no case like this one, with such a species on this sort of substrate, so these values' errors may be larger. A transition metal's own line in a compound is less sure: r²SCAN missed 6 measured shifts of Ti, Cr, Fe and Co between gases by 0.45 eV on average, or 18% (HSE06 by 0.30 eV). The scale of Ti is set in a metallic crystal, and carries over to other materials less well. On such scales r²SCAN's binding energies of gases were off from measurements by -0.1 to +0.1 eV for Sn, -1.2 to -0.3 eV for Ti, -1.1 to -0.3 eV for Cr, +0.3 to +0.4 eV for Fe and +0.2 to +0.9 eV for Co (at most 0.3%), and no other element was tested. A distance between such a line and another element's has that error too, and shifts between like compounds should be surer. On the molecules by which we chose the PAW files, r²SCAN's shifts differed on average from those of all-electron PySCF, whose whole core relaxes, by 0.09 eV for Ti (3%; 3 molecules; 0.10 eV in the final-state part alone), 0.04 eV for N (1%; 8 molecules; 0.02 eV in the final-state part alone), 0.05 eV for C (1%; 10 molecules; 0.03 eV in the final-state part alone) and 0.03 eV for O (2%; 8 molecules; 0.05 eV in the final-state part alone). In tests on a few insulators and semiconductors, a line moved by 0.03 eV on average and 0.16 at most with the holes twice as far apart, at the same coverage (21 holes, in PBEsol); by 0.03 eV on average and 0.10 at most with a thicker slab (9 holes, in PBEsol); by 0.01 eV on average and 0.08 at most with a finer k-mesh (15 holes, in PBEsol); by 0.03 eV on average and 0.13 at most with a cutoff of 600 eV and exact projectors (9 holes, in r²SCAN). Between our thin slabs of one compound, the distance of the substrate's own lines from each other varies by up to about 0.4 eV (0.7 in SrTiO₃). No shift of a surface species from a free molecule was checked against measurements, and such a one also has the error of the face's vacuum level. The lines are for this coverage, and include the field of the species in the other cells. In three PBEsol tests outside metals, a quarter of the coverage moved a line by 0.14 to 0.37 eV, or 14 to 27% of the species' change to the vacuum level. A line also depends on its structure: bonds 0.02 Å shorter moved one molecule's Hf 4f by 0.22 eV.", "substrate": {"about": "Its own lines are of a hole on one atom near the clean slab's middle, which is only 5 Å under its outermost atoms, moved by their initial-state shifts to the mean of that element's atoms there.", "binding_energy_eV": {"Ti 2p3/2": {"r²SCAN": 463.5, "HSE06": 463.84, "PBEsol": 463.03}, "O 1s": {"r²SCAN": 535.65, "HSE06": 535.76, "PBEsol": 535.69}}, "standard_deviation_of_those_atoms'_levels_in_r²SCAN_eV": {"Ti": 0.06, "O": 0.12}, "electronic_permittivity_in_the_slab's_middle_in_r²SCAN": 5.7, "change_of_the_vacuum_level_from_the_clean_face's_in_r²SCAN_eV": -0.66}, "lines": [{"line": "Ti 2p3/2", "atom": "Ti1", "which_is": "Ti in C6H18N3Ti, bonded to 3 N, and to O of the surface", "atoms_like_it_with_itself": 1, "bond_lengths_ang": {"N": [1.88, 1.88, 1.88], "surface O": [1.96]}, "height_over_the_clean_face's_outermost_heavy_atom_ang": 2.0, "binding_energy_eV": {"r²SCAN": 461.01, "HSE06": 460.99, "PBEsol": 460.72}, "shifts": [{"from": "the substrate's own line", "eV": {"r²SCAN": -2.49, "HSE06": -2.85, "PBEsol": -2.31}, "initial-state_part_in_r²SCAN_eV": -2.75, "final-state_part_in_r²SCAN_eV": 0.26}, {"from": "free Ti(NMe2)4's Ti bonded to 4 N", "eV": {"r²SCAN": 0.44, "HSE06": 0.42, "PBEsol": 0.42}, "initial-state_part_in_r²SCAN_eV": 1.18, "final-state_part_in_r²SCAN_eV": -0.74}], "in_r²SCAN": {"bader_charge_without_and_with_the_hole_e": [2.04, 1.78], "species'_gain_of_bader_electrons_with_the_hole": 0.19, "correction_for_the_hole's_images_already_included_eV": 3.04}}, {"line": "N 1s", "atom": "N2", "which_is": "N in C6H18N3Ti, bonded to 2 C and Ti", "atoms_like_it_with_itself": 3, "bond_lengths_ang": {"C": [1.44, 1.45], "Ti": [1.88]}, "height_over_the_clean_face's_outermost_heavy_atom_ang": 2.5, "binding_energy_eV": {"r²SCAN": 403.08, "HSE06": 403.12, "PBEsol": 403.23}, "shifts": [{"from": "free Ti(NMe2)4's N bonded to 2 C and Ti", "eV": {"r²SCAN": 0.24, "HSE06": 0.22, "PBEsol": 0.23}, "initial-state_part_in_r²SCAN_eV": 1.13, "final-state_part_in_r²SCAN_eV": -0.89}], "in_r²SCAN": {"bader_charge_without_and_with_the_hole_e": [-1.25, -1.18], "species'_gain_of_bader_electrons_with_the_hole": 0.12, "correction_for_the_hole's_images_already_included_eV": 3.03}}, {"line": "C 1s", "atom": "C3", "which_is": "C in C6H18N3Ti, bonded to 3 H and N", "atoms_like_it_with_itself": 6, "bond_lengths_ang": {"H": [1.1, 1.1, 1.1], "N": [1.45]}, "height_over_the_clean_face's_outermost_heavy_atom_ang": 2.5, "binding_energy_eV": {"r²SCAN": 290.63, "HSE06": 290.66, "PBEsol": 290.6}, "shifts": [{"from": "free Ti(NMe2)4's C bonded to 3 H and N (the mean of 8 such atoms, at 290.83 eV in r²SCAN, which lie from 290.77 to 290.88)", "eV": {"r²SCAN": -0.19, "HSE06": -0.19, "PBEsol": -0.2}, "initial-state_part_in_r²SCAN_eV": 0.76, "final-state_part_in_r²SCAN_eV": -0.95}], "in_r²SCAN": {"bader_charge_without_and_with_the_hole_e": [0.36, -0.76], "species'_gain_of_bader_electrons_with_the_hole": 0.09, "range_of_the_like_atoms'_initial-state_shifts_from_this_one_eV": [-0.02, 0.05], "correction_for_the_hole's_images_already_included_eV": 3.04}}, {"line": "O 1s", "atom": "O4", "which_is": "surface O bonded to Ti, and to Ti of the species", "atoms_like_it_with_itself": 1, "bond_lengths_ang": {"Ti": [1.78], "species Ti": [1.96]}, "hydrogen_bonds": ["accepted from O, 1.57 Å from the H"], "height_over_the_clean_face's_outermost_heavy_atom_ang": 0.0, "binding_energy_eV": {"r²SCAN": 535.6, "HSE06": 535.64, "PBEsol": 535.67}, "shifts": [{"from": "the substrate's own line", "eV": {"r²SCAN": -0.05, "HSE06": -0.11, "PBEsol": -0.01}, "initial-state_part_in_r²SCAN_eV": -0.36, "final-state_part_in_r²SCAN_eV": 0.31}], "in_r²SCAN": {"bader_charge_without_and_with_the_hole_e": [-1.17, -0.74], "correction_for_the_hole's_images_already_included_eV": 2.69}}], "agreement_of_the_functionals": {"shifts_whose_sign_they_agree_on": 4, "shifts_whose_sign_they_disagree_on": 0, "other_shifts_within_0.1_eV_of_zero_in_one_or_more": 1, "their_mean_span": "0.14 eV, or 20% of the shifts' mean size"}, "clean_face's_top_atoms'_binding_energies_in_r²SCAN_eV": ["O bonded to H and Ti, 0.1 Å deep: 536.17", "O bonded to H and Ti, 0.1 Å deep: 536.97", "Ti bonded to 5 O, 1.7 Å deep: 463.21", "O bonded to 2 Ti, 0.9 Å deep: 535.73", "O bonded to 3 Ti, 1.9 Å deep: 535.79", "O bonded to 3 Ti, 3.5 Å deep: 535.63"], "structure": {"about": "In Å, with z along the outward normal. The atoms with lines are numbered, and the rest of the species and the slab's nearest atoms follow.", "cell_ang": [[11.325, 0.0, 0.0], [0.0, 11.325, 0.0], [0.0, 0.0, 26.0]], "atoms": ["Ti1 0.00 0.00 0.00", "N2 1.20 1.34 0.53", "C3 -0.51 -2.71 0.59", "O4 0.20 -0.26 -1.93", "N 0.42 -1.62 0.85", "C 1.54 -2.02 1.68", "H -0.01 -3.56 0.12", "H -0.98 -3.05 1.52", "H -1.31 -2.39 -0.09", "H 1.19 -2.40 2.65", "H 2.20 -1.18 1.86", "H 2.11 -2.83 1.21", "C -2.72 -0.10 1.37", "N -1.72 0.53 0.54", "C -2.16 1.80 0.00", "H -2.34 -1.03 1.79", "H -3.63 -0.31 0.79", "H -3.01 0.56 2.20", "H -1.43 2.20 -0.71", "H -3.11 1.69 -0.54", "H -2.30 2.55 0.79", "C 2.55 1.05 0.08", "C 1.06 2.66 1.09", "H 2.60 0.05 -0.38", "H 2.89 1.77 -0.67", "H 3.26 1.06 0.92", "H 0.03 2.83 1.43", "H 1.73 2.79 1.96", "H 1.32 3.44 0.36", "H 0.44 -1.81 -2.12", "Ti 0.30 0.72 -3.41", "O -3.43 2.45 -2.88", "O 4.05 2.42 -2.84", "O 4.44 -0.36 -2.11", "O 0.66 -2.77 -2.24", "O -3.87 -0.33 -2.10", "H 4.18 -1.32 -2.07", "O 0.30 2.43 -2.85", "O -1.61 0.48 -3.89", "O -3.37 -2.86 -2.02", "O 2.20 0.45 -3.87", "H -3.48 -1.87 -1.98", "H -4.83 -0.37 -1.92", "Ti -3.48 0.78 -3.53", "Ti 4.10 0.73 -3.49", "H 2.68 -2.75 -2.01", "O 0.30 0.27 -5.41", "O 3.65 -2.79 -2.18"]}, "run_times": ["the ground state of a slab in VASP, in PBEsol and then r²SCAN, with its answer to a field (153 atoms): 1,630 s on 16 vCPUs (AMD EPYC).", "the ground state of a slab in VASP, in PBEsol and then r²SCAN and then HSE06 (153 atoms): 3,889 s on 16 vCPUs (AMD EPYC).", "a core hole of a slab in VASP, in PBEsol and then r²SCAN, 4 runs (153 atoms): 629 to 827 s each on 16 vCPUs (AMD EPYC, Intel Xeon).", "a core hole of a slab in VASP, in PBEsol and then r²SCAN and then HSE06, 4 runs (153 atoms): 2,395 to 6,200 s each on 16 vCPUs (AMD EPYC, Intel Xeon)."]}